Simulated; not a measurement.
{"property": "core-level binding energies and their shifts (XPS)", "surface": "dried amorphous SiO₂, with strained, exposed Si and 1.4 free OH per nm²", "species": "AlMe2Cl (chlorodimethylaluminium), after a reaction on the surface. It is split into CH3AlCl (bonded to the surface's O) and CH3 (bonded to the surface's Si). Within the adsorbate 1 Al–C bond opened. Within the slab 1 Si–O bond opened.", "structure_from": "r²SCAN+rVV10 in our DFT code relaxed it, after a search with a learned potential. That search was for the whole adsorbate and met this product on the way, so other products may lie lower, and the barrier to it wasn't calculated.", "series": ["Core levels of the products of the adsorption of the methylaluminium chlorides on dried amorphous SiO₂, with strained, exposed Si and 1.4 free OH per nm², changing the number of Cl", "Core levels of the products of the adsorption of compounds of Al on dried amorphous SiO₂, with strained, exposed Si and 1.4 free OH per nm², changing the ligands", "Core levels of the products of the adsorption of AlMe2Cl on amorphous SiO₂, changing how the surface is ended"], "slab": "The slab was cut from a glass that the learned potential PET-MAD-S 1.6 quenched from the melt, and that r²SCAN+rVV10 relaxed to zero stress. Its lower part is held, and the cut bonds there are capped with H or OH. That potential chose which silanols to condense, and annealed the top, and r²SCAN+rVV10 then chose among several forms. Here its cell has 58 O, 29 Si, 14 H, Al, 2 C and Cl in all, on 1.45 nm², which makes 0.69 of the added species per nm². This is one patch of 1.5 nm² of one glass, whose sites differ from each other and from other patches'. It has strained small rings, and hollows about 5 Å deep. Its two silanols are a vicinal pair, with no hydrogen bond. One top Si is strongly flattened, and may be unusually reactive. The clean face is metastable, as a rearranged form of a slab of 95 atoms lies about 2.4 eV lower in r²SCAN+rVV10.", "definition": "A binding energy is the energy that takes one electron out of that atom's core shell, with the other electrons relaxed and the nuclei held, as in the main line of an X-ray photoelectron spectrum (XPS). It counts from the clean face's vacuum level, with the substrate's own lines held where they are on the clean face, as spectra are aligned in practice. A measured spectrum counts from the sample's Fermi level, and so lies several eV lower, so it's the distances between the lines here, the substrate's included, that compare with one. A shift is this line less the other, so that a positive one is a higher binding energy. Its initial-state part is the change in the depth of the shell's Kohn–Sham level without a hole, and its final-state part is the rest, which is negative where the hole is better screened. Satellites, multiplets and vibrations are left out.", "method": "Plane-wave PAW DFT in VASP 6.6.1, in r²SCAN, HSE06 and PBEsol, all on that one structure, with a cutoff of 450 eV, real-space projectors, Gaussian smearing of 0.05 eV, the Γ point, and the Coulomb kernel cut off across the vacuum. The PAW files are O, Si_GW, H, Al_GW, C and Cl_GW. Each energy is the difference of two self-consistent total energies, with and without the hole (ΔSCF). The hole is spherical and has no spin, and the rest of the core is frozen. The runs have no spin. The electron leaves the slab. Our own classical correction turns the thin slab, with a hole in every cell, into a thick solid with one hole. It treats the hole as a charge in a layered dielectric (after Komsa and Pasquarello, Phys. Rev. Lett. 110, 095505, 2013), whose permittivity is the slab's own answer to a field in r²SCAN. With a hole the bands' fillings are held, with few or no empty bands, so VASP's warnings of too few bands and of their order are expected. The energy is minimised until a step gains under 3 meV, or for at most 16 steps (twice, if those still gain over 30), in PBEsol from the ground state's orbitals, and then in each other functional from the last one's. That aims at the state which grows out of the ground state, though where the hole pulls an empty level down, electrons can drift into it. Charges are Bader's, from critic2, and count the hole's own. They're only a rough guide to a shift, since a hole makes its atom's basin swell, and the border between two atoms of one element moves easily. So a species' gain of Bader electrons overstates what the hole draws from the slab, most of all where its atom is bonded to the surface. A bond here is a distance within about 0.4 Å of the sum of two covalent radii. For H that is 0.3 Å, so a line's fragment may be named without an H that bridges to the surface.", "scale": "The calculation gives only differences, so each functional is made to match one measured line of each element, which no shift depends on: Al 2p3/2 at 72.7 eV from the Fermi level in aluminium (as given by Preobrajenski et al., 2021), with HSE06 made to match r²SCAN on AlCl3 gas instead; C 1s at 290.84 eV in CH4 gas (as given by Wang and Chong, 2025); Cl 2p3/2 at 207.39 eV in HCl gas (as given by Beach, 1985); Si 2p3/2 at 107.1 eV in SiH4 gas (our estimate from the 107.3 eV that Ozaki et al., 2016 give for Si 2p, which we take for the doublet's centre); O 1s at 539.9 eV in H2O gas (as given by Ozaki et al., 2016). ", "known_errors": "Our lab check was on OH, water and small molecules on oxides, half of them on TiO₂. r²SCAN missed 14 measured shifts between two lines of one element in one sample by 0.30 eV on average, or 11% of their mean size (HSE06 by 0.31 eV and PBEsol by 0.29 eV), and by 1.1 at most, and had the right sign in 14 of the 14 of 0.2 eV or more. It missed 4 distances between lines of unlike elements by 0.34 eV on average, or 0.16% (HSE06 by 0.26 eV and PBEsol by 0.53 eV), and by 0.5 at most. That met our own marks. It had no case like this one, with such a species on this sort of substrate, so these values' errors may be larger. The scale of Al is set in a metallic crystal, and carries over to other materials less well. On such scales r²SCAN's binding energies of gases were off from measurements by -0.1 to +0.1 eV for Sn, -1.2 to -0.3 eV for Ti, -1.1 to -0.3 eV for Cr, +0.3 to +0.4 eV for Fe and +0.2 to +0.9 eV for Co (at most 0.3%), and no other element was tested. A distance between such a line and another element's has that error too, and shifts between like compounds should be surer. On the molecules by which we chose the PAW files, r²SCAN's shifts differed on average from those of all-electron PySCF, whose whole core relaxes, by 0.15 eV for Al (6%; 6 molecules; 0.09 eV in the final-state part alone), 0.05 eV for C (1%; 10 molecules; 0.03 eV in the final-state part alone), 0.09 eV for Cl (3%; 7 molecules; 0.03 eV in the final-state part alone), 0.18 eV for Si (7%; 6 molecules; 0.11 eV in the final-state part alone) and 0.03 eV for O (2%; 8 molecules; 0.05 eV in the final-state part alone). In tests on a few insulators and semiconductors, a line moved by 0.03 eV on average and 0.16 at most with the holes twice as far apart, at the same coverage (21 holes, in PBEsol); by 0.03 eV on average and 0.10 at most with a thicker slab (9 holes, in PBEsol); by 0.01 eV on average and 0.08 at most with a finer k-mesh (15 holes, in PBEsol); by 0.03 eV on average and 0.13 at most with a cutoff of 600 eV and exact projectors (9 holes, in r²SCAN). Between our thin slabs of one compound, the distance of the substrate's own lines from each other varies by up to about 0.4 eV (0.7 in SrTiO₃). No shift of a surface species from a free molecule was checked against measurements, and such a one also has the error of the face's vacuum level. The lines are for this coverage, and include the field of the species in the other cells. In three PBEsol tests outside metals, a quarter of the coverage moved a line by 0.14 to 0.37 eV, or 14 to 27% of the species' change to the vacuum level. A line also depends on its structure: bonds 0.02 Å shorter moved one molecule's Hf 4f by 0.22 eV.", "substrate": {"about": "Its own lines are of a hole on one atom near the clean slab's middle, which is only 5 Å under its outermost atoms, moved by their initial-state shifts to the mean of that element's atoms there.", "binding_energy_eV": {"Si 2p3/2": {"r²SCAN": 108.81, "HSE06": 108.85, "PBEsol": 108.57}, "O 1s": {"r²SCAN": 538.17, "HSE06": 538.16, "PBEsol": 538.18}}, "standard_deviation_of_those_atoms'_levels_in_r²SCAN_eV": {"Si": 0.18, "O": 0.16}, "electronic_permittivity_in_the_slab's_middle_in_r²SCAN": 2.3, "change_of_the_vacuum_level_from_the_clean_face's_in_r²SCAN_eV": -0.4}, "lines": [{"line": "Al 2p3/2", "atom": "Al1", "which_is": "Al in CH3AlCl, bonded to C and Cl, and to O of the surface", "atoms_like_it_with_itself": 1, "bond_lengths_ang": {"C": [1.93], "Cl": [2.1], "surface O": [1.68]}, "height_over_the_clean_face's_outermost_heavy_atom_ang": 0.4, "binding_energy_eV": {"r²SCAN": 80.89, "HSE06": 80.91, "PBEsol": 80.72}, "shifts": [{"from": "free AlMe2Cl's Al bonded to 2 C and Cl", "eV": {"r²SCAN": 0.44, "HSE06": 0.47, "PBEsol": 0.35}, "initial-state_part_in_r²SCAN_eV": 1.11, "final-state_part_in_r²SCAN_eV": -0.67}], "in_r²SCAN": {"bader_charge_without_and_with_the_hole_e": [2.34, 2.51], "species'_gain_of_bader_electrons_with_the_hole": 0.24, "correction_for_the_hole's_images_already_included_eV": 2.37}}, {"line": "C 1s", "atom": "C2", "which_is": "C in CH3, bonded to 3 H, and to Si of the surface", "atoms_like_it_with_itself": 1, "bond_lengths_ang": {"H": [1.09, 1.09, 1.09], "surface Si": [1.84]}, "height_over_the_clean_face's_outermost_heavy_atom_ang": 0.1, "binding_energy_eV": {"r²SCAN": 290.52, "HSE06": 290.57, "PBEsol": 290.54}, "shifts": [{"from": "free AlMe2Cl's C bonded to 3 H and Al", "eV": {"r²SCAN": 0.61, "HSE06": 0.63, "PBEsol": 0.55}, "initial-state_part_in_r²SCAN_eV": 1.21, "final-state_part_in_r²SCAN_eV": -0.6}], "in_r²SCAN": {"bader_charge_without_and_with_the_hole_e": [-0.84, -1.44], "species'_gain_of_bader_electrons_with_the_hole": 0.2, "correction_for_the_hole's_images_already_included_eV": 2.32}}, {"line": "Cl 2p3/2", "atom": "Cl3", "which_is": "Cl in CH3AlCl, bonded to Al", "atoms_like_it_with_itself": 1, "bond_lengths_ang": {"Al": [2.1]}, "hydrogen_bonds": ["accepted from O, 2.42 Å from the H"], "height_over_the_clean_face's_outermost_heavy_atom_ang": 0.3, "binding_energy_eV": {"r²SCAN": 205.6, "HSE06": 205.58, "PBEsol": 205.58}, "shifts": [{"from": "free AlMe2Cl's Cl bonded to Al", "eV": {"r²SCAN": 0.25, "HSE06": 0.26, "PBEsol": 0.21}, "initial-state_part_in_r²SCAN_eV": 1.02, "final-state_part_in_r²SCAN_eV": -0.77}], "in_r²SCAN": {"bader_charge_without_and_with_the_hole_e": [-0.8, 0.02], "species'_gain_of_bader_electrons_with_the_hole": 0.1, "correction_for_the_hole's_images_already_included_eV": 2.36}}, {"line": "C 1s", "atom": "C4", "which_is": "C in CH3AlCl, bonded to 3 H and Al", "atoms_like_it_with_itself": 1, "bond_lengths_ang": {"H": [1.09, 1.09, 1.1], "Al": [1.93]}, "height_over_the_clean_face's_outermost_heavy_atom_ang": 1.9, "binding_energy_eV": {"r²SCAN": 290.02, "HSE06": 290.09, "PBEsol": 290.09}, "shifts": [{"from": "free AlMe2Cl's C bonded to 3 H and Al", "eV": {"r²SCAN": 0.11, "HSE06": 0.14, "PBEsol": 0.09}, "initial-state_part_in_r²SCAN_eV": 0.81, "final-state_part_in_r²SCAN_eV": -0.7}], "in_r²SCAN": {"bader_charge_without_and_with_the_hole_e": [-0.71, -1.4], "species'_gain_of_bader_electrons_with_the_hole": 0.1, "correction_for_the_hole's_images_already_included_eV": 2.5}}, {"line": "Si 2p3/2", "atom": "Si5", "which_is": "surface Si bonded to 3 O, and to C of the species", "atoms_like_it_with_itself": 1, "bond_lengths_ang": {"O": [1.62, 1.63, 1.65], "species C": [1.84]}, "height_over_the_clean_face's_outermost_heavy_atom_ang": -1.4, "binding_energy_eV": {"r²SCAN": 108.47, "HSE06": 108.52, "PBEsol": 108.28}, "shifts": [{"from": "the substrate's own line", "eV": {"r²SCAN": -0.34, "HSE06": -0.33, "PBEsol": -0.29}, "initial-state_part_in_r²SCAN_eV": -0.26, "final-state_part_in_r²SCAN_eV": -0.08}], "in_r²SCAN": {"bader_charge_without_and_with_the_hole_e": [3.12, 3.05], "correction_for_the_hole's_images_already_included_eV": 2.2}}, {"line": "O 1s", "atom": "O6", "which_is": "surface O bonded to Si, and to Al of the species", "atoms_like_it_with_itself": 1, "bond_lengths_ang": {"Si": [1.6], "species Al": [1.68]}, "height_over_the_clean_face's_outermost_heavy_atom_ang": -0.9, "binding_energy_eV": {"r²SCAN": 537.42, "HSE06": 537.38, "PBEsol": 537.44}, "shifts": [{"from": "the substrate's own line", "eV": {"r²SCAN": -0.74, "HSE06": -0.78, "PBEsol": -0.74}, "initial-state_part_in_r²SCAN_eV": -0.6, "final-state_part_in_r²SCAN_eV": -0.14}], "in_r²SCAN": {"bader_charge_without_and_with_the_hole_e": [-1.62, -0.89], "correction_for_the_hole's_images_already_included_eV": 2.25}}], "agreement_of_the_functionals": {"shifts_whose_sign_they_agree_on": 5, "shifts_whose_sign_they_disagree_on": 0, "other_shifts_within_0.1_eV_of_zero_in_one_or_more": 1, "their_mean_span": "0.07 eV, or 16% of the shifts' mean size"}, "clean_face's_top_atoms'_binding_energies_in_r²SCAN_eV": ["O bonded to H and Si, 0.3 Å deep: 538.64", "Si bonded to 4 O, 1.1 Å deep: 109.34", "O bonded to 2 Si, 1.6 Å deep: 537.91"], "structure": {"about": "In Å, with z along the outward normal. The atoms with lines are numbered, and the rest of the species and the slab's nearest atoms follow.", "cell_ang": [[12.048, 0.0, 0.0], [-0.184, 12.041, 0.0], [0.0, 0.0, 23.0]], "atoms": ["Al1 0.00 0.00 0.00", "C2 2.97 2.51 -0.23", "Cl3 1.05 -1.82 -0.08", "C4 0.16 1.14 1.55", "Si5 1.98 2.33 -1.77", "O6 -1.15 0.20 -1.21", "H 1.05 0.93 2.14", "H -0.71 0.97 2.19", "H 0.17 2.20 1.29", "H 2.72 3.44 0.29", "H 4.03 2.52 -0.47", "H 2.80 1.69 0.47", "Si -2.31 1.13 -1.79", "O 2.52 3.38 -2.88", "O 0.42 2.73 -1.52", "O 2.14 0.77 -2.31", "H -0.63 -3.52 -0.39", "H 3.88 -6.56 -0.75", "O -3.72 0.47 -1.31", "O -2.29 1.04 -3.45", "O -2.08 2.68 -1.22", "Si 2.21 3.79 -4.41", "Si 3.14 -0.01 -3.36", "O -0.20 -0.44 -4.11", "Si -0.87 3.72 -1.67", "O 3.86 -3.09 -0.96", "O 4.12 1.12 -3.94", "O 1.64 -4.85 -1.22", "O -0.90 -4.43 -0.55", "O 4.09 -5.64 -0.61", "O -0.19 2.19 -4.32", "Si -1.07 0.85 -4.51", "O 2.10 2.47 -5.34"]}, "run_times": ["the ground state of a slab in VASP, in PBEsol and then r²SCAN and then HSE06, with its answer to a field (105 atoms): 617 s on 16 vCPUs (Intel Xeon).", "a core hole of a slab in VASP, in PBEsol and then r²SCAN and then HSE06, 6 runs (105 atoms): 395 to 564 s each on 16 vCPUs (AMD EPYC, Intel Xeon)."]}